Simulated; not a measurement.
{"formula": "CuPt2Se4", "space_group": "Fd-3m", "property": "electric field gradients and quadrupole couplings", "method": {"name": "r²SCAN", "program": "dft", "known_error": "In our tests on 74 crystals, 83 quadrupole couplings of various elements lay typically 10% from the measured ones, and within 25% four times in five, though small ones can be far off."}, "notes": ["The gradients are for atoms at rest. Vzz is the tensor's principal value of largest size.", "Spin–orbit coupling is left out, which can move the gradients at and beside Pt. In our tests it moved some heavy elements' by next to nothing, and Bi's in Bi₂Se₃ by over half."], "caution": "The crystal's structure or ground state is in some doubt; see the notes after the results.", "structure": {"origin_choice": 2, "cell": {"a": 10.481}, "sites": [["Cu", "8a", 0.125, 0.125, 0.125], ["Pt", "16d", 0.5, 0.5, 0.5], ["Se", "32e", 0.2587, 0.2587, 0.2587]], "relaxed_in": "r²SCAN", "starting_structure": "a calculated one from the Alexandria database"}, "values": {"sites": {"Cu": {"Vzz_1e21_V_per_m2": 0.0}, "Pt": {"Vzz_1e21_V_per_m2": null}, "Se": {"Vzz_1e21_V_per_m2": -2.74, "asymmetry": 0.0, "Vzz_axis": "along ⟨111⟩ (towards a neighbouring Cu)"}}}, "ground_state": {"method": "r²SCAN", "program": "dft", "energy_above_hull_meV_per_atom": 45, "magnetic_order": "none"}, "notes_on_the_results": {"notes": ["In 10²¹ V/m², Vzz comes out as −7.83 (asymmetry 0.00) at Pt. That isn't given as a value, since it's what is left of large parts that cancel, on which our codes have disagreed.", "Among the atoms of Se, Vzz lies along 4 different directions.", "By Löwdin's projections, Se's p orbital along the axis of Vzz holds 1.53 electrons, and the two across it 1.46 each on average. These counts move charge from anions to cations, so they compare only between sites with like neighbours, and to about 0.03 electron. In our tests an imbalance of under 0.2 electron followed the gradient poorly.", "The remaining notes are on the crystal's structure and ground state.", "Another structure of this formula, one built by analogy with a form of CuPt₂S₄, in space group P2/m, lies 30 meV per atom below the crystal."]}, "run_times": {"this_property": ["r²SCAN single point with electric field gradients, 2 runs (14 atoms): 31 s (7×7×7 k-mesh) and 43 s (9×9×9 k-mesh) on 4 vCPUs (Intel Xeon).", "r²SCAN single point (14 atoms, 7×7×7 k-mesh): 42 s on 4 vCPUs (Intel Xeon).", "Together these used 7.7 vCPU-minutes."]}}